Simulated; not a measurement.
{"formula": "Hf2Nb4Ga3C3", "space_group": "C2/c", "property": "relaxed structure and formation energy", "method": {"name": "r²SCAN", "program": "dft", "known_error": "On alloys and other crystals with few anions or none in our tests, it missed measured formation enthalpies by 0.05 eV per atom and volumes by 1.5% on average. Its competing phases and elements may have used any of our builds. Put on one zero, their energies agreed within 0.13 meV per atom in nine of ten, but about one magnetic run in fifty ended in another state."}, "notes": ["A learned potential took the relaxation's first steps, and DFT finished it. No distortion of lower symmetry was looked for, except any that an order of spins or orbitals brings, so the crystal may be unstable against one.", "The values with spin–orbit coupling rest on a further run, with no atom moved. All the others leave it out.", "The hull is built from a list of measured and predicted phases of these elements, in the same method. Most of those were relaxed by a learned potential and then loosely by DFT, which in a few left the potential's cell as it was.", "In our tests the cohesive energies of 22 transition metals missed by 0.4 eV per atom on average, and a compound carries its elements' errors in proportion.", "The states at the Fermi level are averaged over about 0.1 eV.", "A label such as Nb1 counts that element's sites, in the structure's order.", "Our list of phases has no other structure of this formula, so none was compared."], "values": {"formation_energy_eV_per_atom": -0.705, "energy_above_hull_meV_per_atom": 1, "cohesive_energy_eV_per_atom": 6.52, "band_gap_eV": 0.0, "states_at_fermi_level_per_eV_per_atom": 0.29, "unenhanced_sommerfeld_coefficient_mJ_per_K2_per_mol_of_atoms": 0.68, "density_g_per_cm3": 9.03, "volume_Å3_per_atom": 14.92, "magnetic_order": "none", "formation_energy_with_spin_orbit_eV_per_atom": -0.707, "band_gap_with_spin_orbit_eV": 0.0, "states_at_fermi_level_with_spin_orbit_per_eV_per_atom": 0.28, "dimensions_of_bonding": 3, "is_polar": false, "nearest_neighbours_Å": {"Nb–C": 2.17, "Hf–C": 2.26, "Nb–Ga": 2.83}, "neighbours": {"Hf": "3 C (2 at 2.26 and 1 at 2.28 Å), 3 Ga (2 at 2.90 and 1 at 2.91 Å), 8 Nb (2 at 3.12, 2 at 3.14 and 4 at 3.19 Å) and 1 Hf at 3.23 Å", "Nb1 and Nb2": "3 C at 2.17 to 2.20 Å, 3 Ga at 2.83 to 2.84 Å, 5 Nb at 3.01 to 3.18 Å and 4 Hf at 3.12 to 3.19 Å", "Ga1 and Ga2": "4 Nb at 2.83 to 2.84 Å, 2 Hf at 2.90 to 2.91 Å and 4 Ga at 3.01 to 3.02 Å", "C1 and C2": "4 Nb at 2.17 to 2.20 Å and 2 Hf at 2.26 to 2.28 Å [CNb₄Hf₂ octahedron, angles 87 to 93°]"}, "lowest_mixture_of_other_formulas": [{"formula": "Nb10Ga6C", "space_group": "P-31m", "share_of_atoms": 0.341, "formation_energy_eV_per_atom": -0.494, "structure_is_by_analogy": true}, {"formula": "HfC", "space_group": "Fm-3m", "share_of_atoms": 0.27, "formation_energy_eV_per_atom": -1.086, "structure_is_from": "the Materials Project"}, {"formula": "HfNb3GaC3", "space_group": "P3m1", "share_of_atoms": 0.253, "formation_energy_eV_per_atom": -0.771, "structure_is_from": "our own calculations"}, {"formula": "Nb5Ga13", "space_group": "Cmmm", "share_of_atoms": 0.136, "formation_energy_eV_per_atom": -0.363, "structure_is_from": "the Materials Project"}], "energy_above_that_mixture_meV_per_atom": 1}, "structure": {"cell": {"a": 9.506, "b": 5.489, "c": 14.088, "beta": 103.06}, "sites": [["Hf", "8f", 0.0491, 0.082, 0.9022], ["Nb", "8f", 0.1122, 0.4135, 0.0868], ["Nb", "8f", 0.2224, 0.418, 0.4132], ["Ga", "4e", 0, 0.5488, 0.25], ["Ga", "8f", 0.1846, 0.1001, 0.2509], ["C", "4c", 0.25, 0.25, 0], ["C", "8f", 0.0834, 0.2499, 0.5001]], "relaxed_in": "r²SCAN", "before_relaxation": {"source": "a calculated one from the Open Quantum Materials Database", "space_group": "C2/c", "cell": {"a": 9.539, "b": 5.512, "c": 14.186, "beta": 103.01}, "sites": [["Hf", "8f", 0.0497, 0.0822, 0.9032], ["Nb", "8f", 0.1123, 0.414, 0.0867], ["Nb", "8f", 0.2223, 0.418, 0.4133], ["Ga", "4e", 0, 0.551, 0.25], ["Ga", "8f", 0.1837, 0.1, 0.2508], ["C", "4c", 0.25, 0.25, 0], ["C", "8f", 0.0831, 0.249, 0.5]]}}, "notes_on_the_results": {"notes": ["Through its 3 C, Hf shares edges with 1 Hf and 2 Nb, and corners with 1 Hf (Hf–C–Hf 180°) and 8 Nb. Through its 3 C, each Nb shares edges with 1 Hf and 2 Nb, and corners with 4 Hf and 5 Nb (Nb–C–Nb 92 to 180°). That count leaves out Ga.", "The formation energy is relative to hcp Hf, bcc Nb, α-Ga and graphite.", "The relaxed crystal is itself among the listed phases, one from OQMD.", "No lower state came from starting with parallel spins."]}, "run_times": {"relaxation_and_ground_state": ["The learned potential PET-MAD, first guess at the structure, which DFT may not use (24 atoms): 19 s on 4 vCPUs (AMD EPYC).", "r²SCAN single point, 5 runs (24 atoms): from 8 s (90 k-points, light settings) to 21 s (90 k-points, spin-polarised, light settings) on 16 vCPUs, summing to 73 s.", "r²SCAN relaxation (24 atoms, 120 k-points, 5 steps): 42 s on 16 vCPUs (Intel Xeon).", "r²SCAN single point with band energies (24 atoms, 144 k-points, bands at 164 k-points): 71 s on 16 vCPUs (Intel Xeon).", "r²SCAN single point with density of states (24 atoms, 54 k-points, 432-point k-mesh for the density of states): 45 s on 16 vCPUs (Intel Xeon).", "r²SCAN+SOC single point with density of states (24 atoms, 54 k-points, 432-point k-mesh for the density of states): 73 s on 16 vCPUs (AMD EPYC).", "Together these used 82 vCPU-minutes."]}}